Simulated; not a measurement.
{"property": "adsorption energy", "adsorbate": "GeEt4", "adsorbate_name": "tetraethylgermane", "adsorbate_formula": "C8H20Ge", "surface": "α-cristobalite SiO₂(101) with 4.9 single silanols per nm²", "series": ["Adsorption of compounds of Ge on α-cristobalite SiO₂(101) with 4.9 single silanols per nm², changing the ligands", "Adsorption of GeEt4 on the metals, nitrides and oxides that meet in selective deposition, changing the surface"], "definition": "The energy of the slab with one adsorbate, less those of the relaxed clean slab and the free adsorbate, so that a negative one means binding. It has no zero-point, thermal or spin–orbit term.", "method": "Plane-wave PAW DFT, with a dipole correction and Gaussian smearing of 0.01 eV, extrapolated to none. r²SCAN+rVV10 relaxed the slabs at a cutoff of 570 eV with the Γ point. rev-vdW-DF2, RPBE-D3, HSE06-D3 and ωB97M-V are self-consistent single points on those structures, at 510 eV (570 for ωB97M-V). D3 is the dftd3 library's, with zero damping for RPBE and Becke–Johnson damping for HSE06. The free adsorbate is in a box, at Γ, relaxed from a conformer that the learned potential OrbMol chose. The DFT code's cutoffs are the middle of a smooth edge, and its single points have its search for lower electronic states. The slab's runs have no spin, and that with the adsorbate was tested for a magnetic state.", "slab": "The slab was cut from the bulk crystal, with two sheets of tetrahedra. Its lowest layers are held at the bulk's places, and their cut bonds are capped with H. Its top was annealed with the learned potential PET-MAD-S 1.6, and r²SCAN+rVV10 then chose among several forms. Its cell has 64 O, 32 Si and 16 H, and one adsorbate on one side, which is 0.61 per nm².", "search": "The learned potential PET-MAD with D3 and another learned potential proposed poses from 240 starts and 48 further moves. DFT took a few steps in 10 trials, and went on to relax 4. The search was for the whole molecule, and didn't look for its reactions, whose products may lie much lower. Starts were put in contact, so a barrier may lie between the gas and a structure here.", "known_errors": "Against 14 measured energies of small molecules on hydroxylated silica, r²SCAN+rVV10 failed our check. It missed them by 0.51 eV on average (95% of their mean), mostly binding too strongly, and changes between like cases by 0.30 eV (326%). The other methods' errors in the energies were 83% in rev-vdW-DF2, 78% in RPBE-D3, 101% in HSE06-D3 and 93% in ωB97M-V. All but one of those cases set a powder against the best site of a small patch of glass, which has deep hollows and strained Si. They leave out additions across a Si–O bond, by a rule made after the first results. On quartz, the one crystal, r²SCAN+rVV10's error was 5%. None of those adsorbates had Ge. In 76 adsorptions of molecules on silicon and, less often, its oxide and nitride, mostly weak ones, the mean differences from our values corrected to CCSD(T) were 8% (0.05 eV) for r²SCAN+rVV10, 10% for rev-vdW-DF2, 12% for ωB97M-V, 15% for RPBE-D3 and 17% for HSE06-D3. In 70 random cases, two searches that were at least as thorough as this one differed by over 0.05 eV in five (by up to 1.2 eV, or about 50%), and in a sixth only one of them found a minimum with the molecule whole. So a lower structure is missed in a few per cent or more. In 25 cases, 1.3 to 2 times the area moved the energy by 0.02 eV on average (1%), and 0.19 at most. In 27 cases on nine crystalline faces, a slab half as thick again moved it by 0.01 eV on average (1%) and 0.08 at most, but on rutile TiO₂(110) the thickness moved it by up to 0.3 eV (12%).", "adsorption_energy_eV": {"r²SCAN+rVV10": -0.61, "rev-vdW-DF2": -0.53, "RPBE-D3": -0.6, "HSE06-D3": -0.69, "ωB97M-V": -0.65}, "agreement": "The 5 functionals agree on the sign. They span 0.16 eV, or 26% of r²SCAN+rVV10's value.", "log10_of_the_desorption_rate_per_s": {"about": "Only an estimate, which takes the binding energy for the barrier. Its prefactor of 1e16 per second is assumed, and could be off by two or three powers of ten. Each 0.1 eV of error in the energy is about another, and r²SCAN+rVV10 mostly binds too strongly, so the true rate is probably higher, and may lie outside the range. A reaction may come first.", "150 °C": {"r²SCAN+rVV10": 9, "range_over_the_functionals": [8, 10]}, "300 °C": {"r²SCAN+rVV10": 11, "range_over_the_functionals": [10, 11]}}, "in_r²SCAN+rVV10": {"geometry": {"about": "A bond here is a distance within 0.4 Å of the sum of two covalent radii, or 0.3 Å with H.", "binding": "No atom of it is within bonding distance of the surface, and it has no ordinary hydrogen bond.", "pair_that_comes_nearest_to_a_bond_ang": {"adsorbate H to surface H": 1.97}, "height_of_its_lowest_C_over_the_outermost_O_ang": 1.49, "largest_move_in_the_slab_but_for_H_ang": {"O": 0.39}, "shortest_distance_to_its_periodic_images_ang": 5.93}, "parts_of_the_energy_eV": {"straining_the_slab": 0.08, "straining_the_adsorbate": 0.02, "between_its_periodic_images_without_the_slab": 0.0, "joining_the_two_in_those_shapes": -0.71}, "rVV10's_term_within_the_whole_eV": -0.41, "bader_charges_e": {"net_on_the_adsorbate's_atoms": 0.02}, "dipole_of_the_free_adsorbate_debye": 0.0, "shift_of_the_vacuum_level_on_adsorption_eV": -0.21, "other_relaxed_structures": [{"binding": "No atom of it is within bonding distance of the surface, and it has no ordinary hydrogen bond.", "energy_from_the_same_zero_eV": -0.58}], "structure": {"about": "In Å, from the slab's nearest atom, with z along the outward normal.", "cell_ang": [[12.857, 0.0, 0.0], [-2.052, 12.692, 0.0], [0.0, 0.0, 32.0]], "adsorbate": ["Ge 0.47 -2.15 2.30", "C 1.47 -4.68 1.22", "C 0.96 -4.03 2.51", "H 2.34 -4.16 0.83", "H 0.71 -4.67 0.44", "H 1.76 -5.72 1.38", "H 1.72 -4.09 3.30", "H 0.08 -4.56 2.89", "C 3.30 -1.43 2.30", "C 2.01 -1.17 1.54", "H 3.57 -2.49 2.27", "H 4.14 -0.86 1.89", "H 3.21 -1.15 3.36", "H 1.77 -0.09 1.55", "H 2.11 -1.48 0.50", "C -2.28 -2.79 1.54", "C -1.08 -1.94 1.11", "H -2.59 -2.54 2.56", "H -3.14 -2.62 0.89", "H -2.04 -3.85 1.52", "H -0.78 -2.22 0.09", "H -1.38 -0.89 1.09", "C -0.48 0.06 3.97", "C 0.02 -1.38 4.05", "H 0.25 0.71 3.50", "H -1.40 0.13 3.38", "H -0.70 0.47 4.96", "H 0.91 -1.44 4.69", "H -0.73 -2.02 4.52"], "nearest_atoms_of_the_slab": ["H 0.00 0.00 0.00", "H 3.19 0.21 -0.08", "O -0.24 -3.96 -1.77", "O 3.99 -2.75 -0.70", "H -5.32 -3.44 -0.35", "O -1.83 -5.69 -0.42", "O -5.56 -2.50 -0.42", "O 3.88 0.85 -0.29", "O 0.23 0.53 -0.77", "H 4.88 -2.56 -0.38", "O 0.91 -1.59 -2.25", "H -1.50 -6.58 -0.30", "O -1.45 -0.64 -2.56", "Si 0.07 -0.21 -2.22", "Si -1.51 -4.96 -1.85", "O -3.94 -0.78 -1.73", "O 2.29 -3.75 -2.46", "Si 0.81 -3.15 -2.69", "O -2.83 -4.09 -2.19", "Si 3.83 -3.37 -2.19", "H -4.18 -5.85 -0.41", "Si -5.22 -1.76 -1.83", "O 1.90 -8.79 -0.40", "O 0.92 -7.22 -2.19", "O 3.51 -7.08 -1.74"]}}, "orbital_levels_from_the_vacuum_eV": {"about": "A thin slab's edges differ from a thick crystal's, and may be those of either face. An empty level within 1.2 eV of the vacuum is left out.", "r²SCAN+rVV10": {"clean_slab_over_the_whole_zone": {"highest_filled": -8.31, "lowest_empty": -1.59}, "free_adsorbate": {"highest_filled": -6.41}, "with_the_adsorbate_on_the_mesh": {"highest_filled": -6.54, "lowest_empty": -1.36, "shares_of_those_on_the_adsorbate": [1.0, 0.1]}}, "HSE06": {"clean_slab_over_the_whole_zone": {"highest_filled": -9.17, "lowest_empty": -1.4}, "free_adsorbate": {"highest_filled": -7.01}, "with_the_adsorbate_on_the_mesh": {"highest_filled": -7.12, "shares_of_those_on_the_adsorbate": [1.0]}}}, "runs_below": "They are those on the slab with its adsorbate, and any that ran out of memory. The references' had like inputs, and are left out with their warnings. The first steps were stopped after six on purpose, which the DFT code can call a failure.", "run_times": ["run in the DFT code that needed more memory, 3 runs: 45 to 156 s each on 8 vCPUs (AMD EPYC).", "relaxations with a learned potential, and not DFT (141 atoms): 50 s on one shared H100.", "search for poses with the learned potential PET-MAD-S 1.6.0 and D3 (141 atoms): 1,597 s on 16 vCPUs (AMD EPYC).", "r²SCAN+rVV10 first steps from several poses in the DFT code, 3 runs (141 atoms): 232 to 579 s each on 8 vCPUs (AMD EPYC).", "r²SCAN+rVV10 relaxation, 4 runs (141 atoms): 46 to 574 s each on 8 vCPUs (AMD EPYC).", "r²SCAN+rVV10 single point, 2 runs (141 atoms): 147 to 159 s each on 16 vCPUs (AMD EPYC, Intel Xeon).", "rev-vdW-DF2 and RPBE single points (141 atoms): 118 s on 8 vCPUs (AMD EPYC).", "HSE06 single point (141 atoms): 13 s on one H200.", "ωB97M-V single point (141 atoms): 19 s on one H200."]}